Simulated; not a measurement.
{"fragment": "SiH2N(CH3)2", "formula": "SiC2H8N", "face": "MnP-type RhSi(011)", "about": "Part of a network of reactions for the thermal atomic layer deposition of RhSi on itself. The slab was cut from the crystal at rev-vdW-DF2's lattice (a = 5.570, b = 3.107, c = 6.393 Å), and is 7.0 Å thick, with its lowest 50% of atoms held and Si outermost. In rev-vdW-DF2 it had the lowest surface energy of 38 endings of 9 low-index faces that aren't polar, each in its smallest cell, at chemical potentials midway between those of the film's equilibria with its two neighbouring solids. In rev-vdW-DF2's tests of this slab with Cl, CO and an adatom, a finer k-mesh than the energies' moved an energy of adsorption by up to 0.02 eV (1.2%), and more held layers by 0.05 eV (3.8%), where the percentages are of those energies' mean size. The film is taken to be this form of the crystal, though it may grow in another, or be amorphous.", "method": "Plane-wave PAW DFT. rev-vdW-DF2 made the structures and vibrations, from starts that learned potentials proposed, and r²SCAN+rVV10, optB88-vdW and RPBE are single points on those structures. optB88-vdW is close kin to rev-vdW-DF2, so their agreement shows little, and RPBE has no dispersion, so it binds large fragments too weakly. A star marks what is adsorbed. Each fragment is alone in its cell on a clean face, where a film that grows is crowded and rough. Energies are electronic, with no zero-point energy unless they say so. The slab is Rh48Si48, with its lowest 48 atoms held, in a cell of 1.58 nm² by 25 Å, with a dipole correction. Its k-mesh is 2×2 shifted for structures and 2×2 shifted for energies, which are extrapolated from a Gaussian smearing of 0.2 eV. Each energy had a search for lower electronic states. rev-vdW-DF2's also tested for a magnet, and the other methods have spin only where it found one. Free molecules and solids were relaxed in rev-vdW-DF2 too, in cells and meshes of their own, and each method has one cutoff for them and the slab. Atoms count as bonded within 1.22 times the sum of their covalent radii plus 0.1 Å, and hollows of different stacking aren't told apart. Wavenumbers are with the slab held still, so by the reduced mass the stretch of a bond to one of its atoms is too low, by up to about half where that atom is much the lighter.", "search": "The learned potential PET-MAD relaxed 112 starts, which were made by docking it at random sites. It then tried 64 changes to the lowest. Another learned potential relaxed 144 more starts. DFT relaxed 5 of the proposed structures.", "known_errors": ["Against 9 binding energies of H, O and small molecules on Ru, Rh and Ir, derived from measurements, the mean absolute error was 0.33 eV (29% of the mean size) in rev-vdW-DF2, 0.49 (43%) in r²SCAN+rVV10, 0.33 (29%) in optB88-vdW and 0.29 (25%) in RPBE. In rev-vdW-DF2, all of them were too strong. RPBE's error is mostly that of NH₃ and two alkanes, which it binds too weakly or not at all. In rev-vdW-DF2, 7 differences between them of over 0.2 eV (0.61 on average) were 25% off, and 100% had the right sign. So rev-vdW-DF2 missed our pass mark (0.2 eV and 25%, with differences under 50% off and 85% right in sign). Trends between faces are barely tested. No measured case had a halogen, a precursor or a large ligand, or was on Mo or a compound.", "A random 75 early fragments were searched again, about three times as hard and from another seed. In rev-vdW-DF2 that found a state over 0.1 eV lower (3% of a mean formation energy) in 6 of them, by at most 0.8 eV. The larger ones among them had had about 50 to 65 starts on PET-MAD, where later ones have 112."], "first_starts_that_became_something_else_on_PET-MAD": {"SiHN(CH3)2* + H*": 3}, "formation_energy_eV": {"reaction": "2 CH4(g) + NH3(g) + SiH4(g) → SiH2N(CH3)2* + 3.5 H2(g)", "rev-vdW-DF2": -0.75, "r²SCAN+rVV10": -0.73, "optB88-vdW": -0.69, "RPBE": 0.9, "range": "1.65 eV, 215% of their mean size (0.06 eV without RPBE)", "signs": "differ, but only by RPBE's"}, "in_rev-vdW-DF2": {"bonded": "N to 1 Si; Si to 2 Rh and 1 Si; H to 1 Rh", "bonds_to_the_slab_Å": {"N5–Si(s)": [1.96], "Si10–Rh(s)": [2.32, 2.49], "Si10–Si(s)": [2.82], "H12–Rh(s)": [1.93]}, "own_bonds_Å": {"C1–N5": 1.49, "N5–C6": 1.49, "N5–Si10": 1.91, "Si10–H11": 1.5, "Si10–H12": 1.59}, "bader_charge_e": 0.1, "bader_charges_e": {"C1": 0.28, "N5": -1.5, "C6": 0.28, "Si10": 2.07}, "work_function_eV": {"clean": 4.84, "with_it": 4.13}, "d_band_centre_of_the_bonded_atoms_when_clean_eV": -2.06, "largest_move_of_a_slab_atom_Å": 0.25, "poses_and_their_eV_above_it_on_the_structures_mesh": [["N to 1 Si; Si to 2 Rh and 1 Si; H to 1 Rh", 0.0], ["N to 1 Si; Si to 1 Rh and 1 Si", 0.29], ["N to 1 Si; Si to 2 Rh", 0.34], ["N to 1 Si; Si to 3 Rh and 2 Si; H to 1 Rh", 0.39]], "structure_Å": "C1 0.00 0.00 2.57; H2 0.45 -0.74 1.88; H3 -1.05 -0.28 2.77; H4 0.56 0.02 3.51; N5 0.04 1.35 1.94; C6 -0.59 2.34 2.85; H7 -1.64 2.06 3.04; H8 -0.04 2.37 3.81; H9 -0.57 3.34 2.39; Si10 1.76 1.93 1.36; H11 2.20 2.81 2.49; H12 2.60 0.59 1.53; Si(s) -0.74 1.47 0.15; Rh(s) 1.22 2.69 -0.76; Rh(s) 3.22 0.77 -0.29"}, "run_times": ["a search for a fragment's poses with the learned potential PET-MAD (108 atoms): 564 s on 16 vCPUs (AMD EPYC).", "relaxations with a learned potential, and not DFT (108 atoms): 34 s on one shared H100.", "rev-vdW-DF2 relaxation of a slab, 6 runs (96 to 108 atoms): 34 to 190 s each on 16 vCPUs (AMD EPYC, Intel Xeon).", "rev-vdW-DF2 single point on a slab, with a search for lower electronic states, 3 runs (96 to 108 atoms): 30 to 293 s each on 16 vCPUs (AMD EPYC).", "r²SCAN+rVV10 single point on a slab, with a search for lower electronic states, 2 runs (96 to 108 atoms): 138 to 150 s each on 16 vCPUs (AMD EPYC).", "optB88-vdW single point on a slab, with a search for lower electronic states, 2 runs (96 to 108 atoms): 26 to 46 s each on 16 vCPUs (AMD EPYC).", "RPBE single point on a slab, with a search for lower electronic states, 2 runs (96 to 108 atoms): 19 to 40 s each on 16 vCPUs (AMD EPYC).", "rev-vdW-DF2 force constants of an adsorbate by finite differences in the DFT code, 2 runs (108 atoms): 1,213 to 1,619 s each on 16 vCPUs (Intel Xeon)."]}